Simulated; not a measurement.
{"formula": "Ba4Cr2WMoO12", "space_group": "R-3m", "property": "magnetic ordering temperature, exchange couplings and magnons", "method": {"name": "r²SCAN linear response, with a classical Monte Carlo", "program": "The DFT code and UppASD 6.0.2", "known_error": "On insulators it came within a fifth of the measured ordering temperature for 10 of 16 in our first test, but within a quarter for only 3 of 11 in a second, where it gave 0.5 to 5 times the measured one."}, "notes": ["The spins are turned slightly, with all the electrons free to relax, and the energy is mapped on E = −Σ J e·e over pairs of unit vectors, so a positive J favours parallel spins.", "The response is on a k-mesh of 196 points, with 412 empty bands and a smearing of 0.1 eV.", "The response leaves out the U with which the crystal was relaxed.", "The Curie–Weiss temperature is much rougher than an ordering temperature, and can have the wrong sign where couplings compete.", "The values leave out spin–orbit coupling.", "The remaining notes are on the crystal's structure and ground state.", "The gap in r²SCAN+U may be too narrow, but a U on Mo or W can also open a gap in a crystal that is really a metal.", "r²SCAN+U can choose the wrong magnetic order, or give one to a crystal that really has none."], "caution": "Some of these results are doubtful; see the notes after them.", "values": {"neel_temperature_K": null}, "structure": {"cell": {"a": 5.67, "c": 28.014}, "sites": [["Ba", "6c", 0, 0, 0.1271], ["Ba", "6c", 0, 0, 0.3769], ["Cr", "6c", 0, 0, 0.249], ["W", "3a", 0, 0, 0], ["Mo", "3b", 0, 0, 0.5], ["O", "18h", 0.1612, 0.8388, 0.9604], ["O", "18h", 0.1658, 0.8342, 0.2103]], "relaxed_in": "r²SCAN+U (U = 1 eV on Cr, 3 eV on W and 2.7 eV on Mo)", "starting_structure": "a calculated one from the Materials Project"}, "ground_state": {"method": "r²SCAN+U", "program": "dft", "energy_above_hull_meV_per_atom": 23, "magnetic_order": "antiferromagnetic"}, "notes_on_the_results": {"notes": ["Since this calculation closes the gap, none of the figures below is given as a value.", "In this calculation it is a metal, although the ground state has a gap, so what follows are a metal's couplings and may be far from the insulator's. Its spins are Cr 1.99 μB, with what they induce around them. The moment on Mo (0.95 μB) counts as induced, and not as a spin.", "The chief couplings in meV, each with the first atom's number of such neighbours and how their spins lie: Cr–Cr +18.1 (3 at 5.65 Å, parallel), +8.3 (6 at 5.67 Å, parallel), −0.40 (3 at 5.75 Å, opposed), +9.0 (3 at 8.01 Å, parallel).", "All of one atom's couplings add up to: Cr +129 meV. In such a sum each counts as positive where it favours this order. The model fades them out between 7 and 14 Å, and each sum is of the faded ones, though the chief couplings are given whole. In the model, parallel spins lie 0.70 meV per spin above this order, with the structure held.", "In the model this order is stable against every small turn, so no spiral, canting or other order lies lower.", "In a classical Monte Carlo (UppASD) it orders at 312 K, against 498 K in mean field. In one direction its order has next to no stiffness, since its layers or chains are hardly coupled or since couplings cancel, and a lone layer or chain of such spins never quite orders. So the Monte Carlo's figure is only an estimate: the temperature at which the order spreads across the finite sample that was simulated, or across one of its layers. Whether and where the real crystal orders would depend on its anisotropy and on quantum fluctuations, which are left out. The Curie–Weiss temperature is +493 K.", "Magnons, by UppASD's linear spin-wave theory without anisotropy: their band is 160 meV wide, and a softer mode lies below the long waves, so no speed is given for them. The higher magnons would be broadened by the electrons' spin flips."]}, "run_times": {"this_property": ["r²SCAN single point (40 atoms, 49 k-points, spin-polarised, light settings): 32 s on 16 vCPUs (AMD EPYC).", "r²SCAN single point with exchange couplings (40 atoms, 196 k-points, spin-polarised): 35 min on 32 vCPUs (AMD EPYC).", "UppASD, classical Heisenberg Monte Carlo temperature scan with the model's ground state and spin waves (4 spins and 170 couplings per cell, supercells of some thousands of spins): 37 s on 16 vCPUs (Intel Xeon).", "Together these used 19 vCPU-hours."]}}